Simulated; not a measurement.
{"formula": "LaScPt2Zn2", "space_group": "P-3m1", "property": "electric field gradients and quadrupole couplings", "method": {"name": "r²SCAN", "program": "dft", "known_error": "These runs use's own PAW data, which differ from the ground state's."}, "notes": ["The gradients are for atoms at rest. Vzz is the tensor's principal value of largest size. A coupling is the size of eQVzz/h, for the isotope's tabulated quadrupole moment Q (Stone, IAEA, INDC(NDS)-0833, 2021).", "Spin–orbit coupling is left out, which can move the gradients at and beside Pt. In our tests it moved some heavy elements' by next to nothing, and Bi's in Bi₂Se₃ by over half.", "We haven't compared a gradient at Pt with measurement, so the known error doesn't cover it."], "caution": "Some of these results are doubtful; see the notes after them.", "values": {"sites": {"La": {"Vzz_1e21_V_per_m2": -7.18, "asymmetry": 0.0, "isotope": "139La", "quadrupole_coupling_size_MHz": 35.8, "highest_NQR_line_MHz": 7.66}, "Sc": {"Vzz_1e21_V_per_m2": 1.59, "asymmetry": 0.0, "isotope": "45Sc", "quadrupole_coupling_size_MHz": 8.46, "highest_NQR_line_MHz": 1.81}, "Pt": {"Vzz_1e21_V_per_m2": 28.5, "asymmetry": 0.0, "Vzz_axis": "along c (towards a neighbouring Zn)"}, "Zn": {"Vzz_1e21_V_per_m2": 8.26, "asymmetry": 0.0, "isotope": "67Zn", "quadrupole_coupling_size_MHz": 24.4, "highest_NQR_line_MHz": 7.31}}}, "structure": {"cell": {"a": 4.422, "c": 6.974}, "sites": [["La", "1a", 0, 0, 0], ["Sc", "1b", 0, 0, 0.5], ["Pt", "2d", "1/3", "2/3", 0.2939], ["Zn", "2d", "1/3", "2/3", 0.6948]], "relaxed_in": "r²SCAN", "starting_structure": "a calculated one from the Alexandria database"}, "ground_state": {"method": "r²SCAN", "program": "dft", "energy_above_hull_meV_per_atom": 35, "magnetic_order": "none"}, "notes_on_the_results": {"notes": ["By Löwdin's projections in the DFT code, Pt's d orbitals hold 9.19 electrons, and dxy + dx²−y² − (dxz + dyz)/2 − dz² is −0.03, with z along the axis of Vzz. These counts move charge from anions to cations, so they compare only between sites with like neighbours, and to about 0.03 electron. A positive imbalance makes Vzz more positive, but uneven p orbitals, which aren't counted, often outweigh it.", "The gradient at Pt is what is left of large parts that cancel.", "At La, Sc and Zn, a coarser mesh of k-points may change the gradient by up to a quarter, or by 0.04 × 10²¹ V/m² where it is small."]}, "run_times": {"this_property": ["r²SCAN single point with electric field gradients (6 atoms, 3,600 k-points): 91 s on 4 vCPUs (Intel Xeon).", "r²SCAN single point with electric field gradients on a coarser k-mesh as a check (6 atoms, 1,944 k-points): 43 s on 4 vCPUs (Intel Xeon).", "r²SCAN single point (6 atoms, 847 k-points): 17 s on 4 vCPUs (AMD EPYC).", "Together these used 10 vCPU-minutes."]}}